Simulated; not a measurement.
{"formula": "SrPdO3", "space_group": "R-3c", "property": "spin–orbit splittings at the band edges", "method": {"name": "r²SCAN with spin–orbit coupling", "program": "dft", "known_error": "In our tests on 11 semiconductors with no atom heavier than tellurium, r²SCAN's split-off energies were typically 5% under the measured ones (in Carrier and Wei, arXiv:cond-mat/0403409), while its gaps are usually too narrow, and its spin splittings have had only one test against measurement (Sakano et al., arXiv:1205.3005)."}, "notes": ["The bands, and so the gap, were made self-consistent with spin–orbit coupling, with no atom moved.", "The crystal has an inversion, which with time reversal keeps every level twofold, so no band's spins are split.", "Coordinates of k are in the reciprocal axes of the conventional cell."], "caution": "The crystal's structure or ground state is in some doubt; see the notes after the results.", "values": {"r²SCAN_gap_without_the_coupling_eV": 0.24, "r²SCAN_gap_with_the_coupling_eV": 0.26, "valence_top_at": "zone-boundary point k = (0, 0.5, 1)", "conduction_bottom_at": "zone-boundary point k = (0, 0.5, 1)", "valence_spin_splitting_meV": 0, "valence_spin_splitting_coefficient_α_eV_Å": 0, "conduction_spin_splitting_meV": 0, "conduction_spin_splitting_coefficient_α_eV_Å": 0}, "structure": {"cell": {"a": 5.69, "c": 13.19}, "sites": [["Sr", "6a", 0, 0, 0.25], ["Pd", "6b", 0, 0, 0], ["O", "18e", 0.4249, 0, 0.25]], "relaxed_in": "r²SCAN", "starting_structure": "a calculated one from the Open Quantum Materials Database"}, "ground_state": {"method": "r²SCAN", "program": "dft", "energy_above_hull_meV_per_atom": 55, "magnetic_order": "none"}, "notes_on_the_results": {"notes": ["Without the coupling, neither edge is a threefold level that lies clear of the other bands, so no split-off energy is given.", "The remaining notes are on the crystal's structure and ground state.", "Another structure of this formula, one from OQMD in space group C222_1, lies 46 meV per atom below the crystal.", "In r²SCAN, a gap as narrow as this crystal's is often half the real one, or less."]}, "run_times": {"this_property": ["r²SCAN+SOC single point with band energies (10 atoms, 5×5×5 k-mesh, with a search for the band edges over many further k-points): 7 s on 16 vCPUs (Intel Xeon)."]}}